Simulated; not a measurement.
{"formula": "YScMg4", "space_group": "F-43m", "property": "optical response and colour of a metal", "method": {"name": "r²SCAN", "program": "dft", "known_error": "In our tests on 21 metals, its reflectance near 633 nm missed the measured one by 4 percentage points in the median, but by 19 to 28 in copper, TiN and AuAl₂, and in an earlier test by 38 in VN."}, "notes": ["The spectrum is that of independent particles, without local fields or spin–orbit coupling. The free electrons' damping isn't calculated, but taken as 0.1 eV. The transitions between bands are smeared by 0.1 eV, and their lifetimes, which would smooth peaks and dips, are left out.", "A reflectance is a flat surface's at normal incidence, and the colour is that of its mirror reflection in daylight. They and ε are means over polarisations. The film is free-standing and has that mean ε, and the sunlight is AM1.5G. The sphere is far smaller than the wavelength, and a value for a range is a mean over photon energy. The dip is the lowest clear local minimum from 390 to 750 nm, and its place is only rough.", "These are the figures of the magnetic order that is given, and can change much with that order. The plasma energy and colour can be far off if the moments are false.", "The lowest plasmon is taken as the first energy at which ε₁ rises through zero with an ε₂ under 2, or under 5 if that zero is sharp. The strongest peak of energy loss can lie far higher. Over 8 eV ε₁ often grazes zero, so the plasmon can be many eV wide, and another zero could have counted. Its energy hasn't been tested against measurement."], "caution": "The crystal's structure or ground state is in some doubt; see the notes after the results.", "structure": {"cell": {"a": 8.406}, "sites": [["Y", "4a", 0, 0, 0], ["Sc", "4c", 0.25, 0.25, 0.25], ["Mg", "16e", 0.6248, 0.6248, 0.6248]], "relaxed_in": "r²SCAN", "starting_structure": "a calculated one from the Alexandria database"}, "values": {"unscreened_plasma_energy_of_free_electrons_eV": 3.9, "lowest_plasmon_eV": 11.34, "interband_onset_eV": null, "reflectance_percent": {"450 nm": 54, "550 nm": 49, "633 nm": 46, "650 nm": 45}, "permittivity_at_633_nm": {"ε1": -0.81, "ε2": 11}, "dip_in_reflectance": {"wavelength_nm": 650, "reflectance_percent": 45}, "interband_ε2": {"0.5 eV": 90, "0.75 eV": 61, "1 eV": 29, "1.25 eV": 15, "1.5 eV": 8.5, "2 eV": 12, "3 eV": 10, "5 eV": 6.3}, "plasmonic_quality_−ε1/ε2_at_633_nm": 0.07, "colour_CIELAB": {"L*": 75, "a*": 1, "b*": -4, "C*": 4}, "sunlight_absorbed_by_an_opaque_piece_percent": 36, "daylight_through_a_10_nm_film_percent": 34, "absorption_of_a_small_sphere_in_water_um2_per_um3": {"400 to 700 nm": 22, "700 to 1350 nm": 7.5}, "mean_interband_ε2_from_800_to_2500_nm": 37}, "ground_state": {"method": "r²SCAN", "program": "dft", "energy_above_hull_meV_per_atom": 29, "magnetic_order": "ferromagnetic", "kind_of_order_is_decided_in_this_method": false}, "notes_on_the_results": {"notes": ["With the transitions between bands, the lowest plasmon lies at 11.34 eV, where the mean ε₁ rises through zero and ε₂, with the free electrons' part, is 0.17.", "Up to 8 eV, the mean ε₂ of the transitions between bands has local peaks of 13 at 2.6 eV and 7.6 at 4.7 eV. It is already over 1 at 0.3 eV, the lowest energy that is looked at, so no onset is given. A clear window, in which it stays under 1 just above the plasmon, is looked for only where the plasmon lies under 5 eV.", "Between 0.5 and 5 eV, a small sphere of it in water absorbs with its most prominent peak at 3.92 eV, where its cross-section for each volume is 82 μm² per μm³ and ε is −3.8 + 5.1i. The sphere's plasmon needs ε₁ near −3.5 and a small ε₂.", "The remaining notes are on the crystal's structure and ground state.", "The magnetic order is undecided, since the lowest states are too close to rank with confidence. DFT often gives a metal weak moments that the real one lacks, so this one's may not be real."]}, "run_times": {"this_property": ["r²SCAN single point with independent-particle optics (6 atoms, 864 k-points, 86 bands, k·p interpolation between the k-points, spin-polarised): 85 s on 4 vCPUs (AMD EPYC)."]}}